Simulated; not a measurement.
{"reaction": "InMe2(dmp) + HF → InMeF(dmp) + CH4", "what": "Exchange of Me in (3-dimethylaminopropyl)dimethylindium (DADI) with HF, in the gas", "ligands": {"Me": "methyl", "dmp": "3-dimethylaminopropyl"}, "about": "Each species is calculated as one uncharged molecule in vacuum, in its lowest form found, whatever its form in a real solid, liquid or vapour. Molecules are chosen to fill series, and some have never been made.", "series": ["Exchange of Me in InMe2Z with HF, in the gas", "Exchange of Me in InMe2(dmp) with a co-reactant, in the gas"], "method": {"program": "The DFT code, in Gaussian basis sets, with all electrons and scalar relativity (X2C).", "structures": "Shapes, conformers and spins were searched with the learned potential OrbMol-v2. The lowest few of each spin were then relaxed in PBE0-D3(BJ), which also gave the harmonic vibrations. That used x2c-TZVPPall on C and H, and the energies' basis on other atoms.", "energies": "Single points on those structures, each with a search for lower electronic states, in x2c-TZVPPall (quadruple zeta from K on) with added diffuse functions, and with no counterpoise correction. Open shells are unrestricted, and so is a singlet where that lowers it. Each species has the spin that is lowest in ωB97M-V, which is the main method. ωB97M(2) is a double hybrid.", "CCSD(T)": "On restricted Hartree–Fock orbitals, in x2c-TZVPPall, plus MP2's change on going to x2c-QZVPPall with added diffuse functions. Hf to Hg instead have cc-pwCVTZ-PP and cc-pwCVQZ-PP, with core potentials. The valence is correlated, with any shells just under it, and the rest is frozen. It isn't extrapolated to a complete basis.", "thermal_terms": "An ideal gas at 1 bar, of rigid rotors with PBE0-D3(BJ)'s unscaled harmonic vibrations. The entropy of modes under about 100 cm⁻¹ is damped by Grimme's formula. Only one conformer counts, so entropies and free energies of floppy molecules are rough. All the methods share these terms, and the spin–orbit shift.", "charges_and_bond_orders": "Intrinsic charges and spin populations come from the DFT code's own form of intrinsic atomic orbitals, and bond orders are Wiberg–Mayer indices in similar orbitals.", "spin_orbit_coupling": "Its shift is that of self-consistent two-component PBE0, in a triple-zeta basis with spin–orbit core potentials on heavy atoms. A light degenerate radical has its first-order lowering instead, and a free F, Cl or Br atom has its hydride's shift plus that lowering (an atom's from the DFT code's built-in PBE atom)."}, "check_against_measurements": "This reaction counts as unchecked, as the check had too few cases like it. On 30 measured exchange enthalpies (nearly all the mean, per ligand, of replacing all of a centre's halides, methyls or hydrides with HF or water), ωB97M-V is off by a mean of 5 kJ/mol (11%), and passes the marks that were set beforehand.", "check_of_the_search": "Of 139 random reactions that were searched again, with 2.5 times the effort and other random starts, 0 of 263 species and 2 of 32 saddles came out over 4 kJ/mol lower. The largest fall in a barrier was 41 kJ/mol (13%). The reaction enthalpies moved by a mean of 0.1 kJ/mol (0.04%). That leaves out 1 whose repeat hadn't ended.", "products_less_reactants": {"enthalpy_at_298_K_kJ_per_mol": {"ωB97M-V": -127.6, "PBE0-D3(BJ)": -123.8, "r²SCAN-D4": -139.9, "ωB97M(2)": -129.2, "CCSD(T)": -122.3}, "agreement": "The 5 values agree on its sign. They span 18 kJ/mol, or 14% of ωB97M-V's.", "its_parts_kJ_per_mol": {"ωB97M-V electronic energy": -132.4, "spin–orbit shift": 0.2, "PBE0-D3(BJ) zero-point energy": 6.0, "heating to 298 K": -1.4}, "PBE0-D3(BJ)_entropy_at_298_K_J_per_mol_K": -4, "ωB97M-V_Gibbs_energy_at_1_bar_kJ_per_mol": {"298 K": -126, "500 K": -125, "700 K": -123}, "D3(BJ)_dispersion's_part_of_PBE0's_value_kJ_per_mol": 6.0}, "barrier": {"path": "One step, in the reactant's spin, in which one molecule of the co-reactant binds to the centre, and passes a hydrogen to the leaving ligand's donor atom. No other mechanism was searched, and one may be faster. Any complex of the two reactants isn't calculated here. Where a Lewis acid meets a base such as NH3 or H2O, the barrier from their complex can be higher by 100 kJ/mol or more.", "search": "It's the lowest found in 24 tries with the learned potential OrbMol-v2, refined in PBE0-D3(BJ). Only the potential's own saddle, which lies close by, was followed downhill to both sides.", "check_against_measurements": "This kind of step is unchecked, as the check had no such case. A check on 9 measured activation energies (of β-hydride elimination from alkyls of B, Al and Ga, and of the decay of SiH4, Si2H6 and GeH4) missed its marks, as only 5 gave a saddle in PBE0. With ωB97M-V added for such saddles, 9 of the same cases give one, and ωB97M-V is off by a mean of 10 kJ/mol (6.3%), and most on Si2H6, whose saddle lies under its products. Its changes between like molecules are 83% off, and too few are clear for a verdict.", "from_the_separate_reactants_to_the_saddle_without_tunnelling": {"enthalpy_at_298_K_kJ_per_mol": {"ωB97M-V": 15.5, "PBE0-D3(BJ)": 9.5, "r²SCAN-D4": -5.2, "ωB97M(2)": 21.2, "CCSD(T)": 26.6}, "agreement": "The 5 values disagree on its sign. They span 32 kJ/mol, or 206% of ωB97M-V's.", "its_parts_kJ_per_mol": {"ωB97M-V electronic energy": 21.4, "spin–orbit shift": 0.2, "PBE0-D3(BJ) zero-point energy": -1.4, "heating to 298 K": -4.7}, "PBE0-D3(BJ)_entropy_at_298_K_J_per_mol_K": -146, "ωB97M-V_Gibbs_energy_at_1_bar_kJ_per_mol": {"298 K": 59, "500 K": 90, "700 K": 120}, "D3(BJ)_dispersion's_part_of_PBE0's_value_kJ_per_mol": -6.3}, "saddle_in_PBE0-D3(BJ)": {"imaginary_wavenumber_cm⁻¹": 854, "breaking": [{"bond": "F–H", "length_Å": 1.137, "order": 0.38}, {"bond": "In–C", "length_Å": 2.424, "order": 0.38}], "forming": [{"bond": "C–H", "length_Å": 1.426, "order": 0.39}, {"bond": "In–F", "length_Å": 2.349, "order": 0.2}], "moving_hydrogen's_intrinsic_charge_e": 0.36, "centre's_intrinsic_charge_e": 1.03, "atoms_Å": "In 0.000 0.000 0.000; C 1.125 -1.171 -1.401; H 1.273 -2.165 -0.978; H 2.098 -0.731 -1.618; H 0.570 -1.273 -2.335; C -2.323 -0.685 -0.087; H -2.796 0.265 0.169; H -2.999 -1.467 0.281; H -2.315 -0.809 -1.172; C 0.179 1.644 1.390; C 0.168 2.973 0.648; C -0.830 2.997 -0.501; N -0.580 1.950 -1.496; C -1.710 1.815 -2.401; C 0.630 2.216 -2.259; H 1.071 1.539 2.008; H -0.682 1.563 2.058; H 1.167 3.205 0.267; H -0.088 3.804 1.314; H -0.839 3.982 -0.991; H -1.834 2.825 -0.102; H -1.529 0.994 -3.096; H -2.615 1.596 -1.837; H -1.870 2.733 -2.984; H 0.561 3.173 -2.795; H 0.787 1.418 -2.984; H 1.500 2.250 -1.603; F -0.603 -1.688 1.518; H -1.424 -1.296 0.835"}}, "rates": {"method": "Transition-state theory for this one path, with no tunnelling or recrossing, for a free precursor molecule in 100 Pa of the co-reactant. It's capped where the step or its reverse would outrun the collisions of hard spheres 5 Å across. Where the two bind by over about 90 kJ/mol, most of the precursor can be held as their complex, and reacts more slowly than this. It's the forward rate alone, in the high-pressure limit, so a small molecule at a reactor's pressure can be far slower, and a surface far faster. The rates aren't checked against measurements, and an error of 10 kJ/mol changes one 8-fold at 300 °C. The methods share their entropies, whose error can be tenfold too, and isn't in the spread.", "200 °C": {"log10_of_the_rate_per_s": {"ωB97M-V": 0.6, "PBE0-D3(BJ)": 1.2, "r²SCAN-D4": 2.8, "ωB97M(2)": -0.1, "CCSD(T)": -0.7}, "spread_across_methods_in_powers_of_ten": 3.5, "in_ωB97M-V": {"set_by": "the saddle", "ΔH_kJ_per_mol": 15, "log10_of_the_prefactor_of_exp(−ΔH/RT)_per_s": 2.2}}, "300 °C": {"log10_of_the_rate_per_s": {"ωB97M-V": 0.9, "PBE0-D3(BJ)": 1.4, "r²SCAN-D4": 2.8, "ωB97M(2)": 0.4, "CCSD(T)": -0.1}, "spread_across_methods_in_powers_of_ten": 2.9, "in_ωB97M-V": {"set_by": "the saddle", "ΔH_kJ_per_mol": 14, "log10_of_the_prefactor_of_exp(−ΔH/RT)_per_s": 2.2}}, "400 °C": {"log10_of_the_rate_per_s": {"ωB97M-V": 1.1, "PBE0-D3(BJ)": 1.6, "r²SCAN-D4": 2.7, "ωB97M(2)": 0.7, "CCSD(T)": 0.3}, "spread_across_methods_in_powers_of_ten": 2.5, "in_ωB97M-V": {"set_by": "the saddle", "ΔH_kJ_per_mol": 15, "log10_of_the_prefactor_of_exp(−ΔH/RT)_per_s": 2.3}}}, "species": [{"species": "InMe2(dmp)", "name": "(3-dimethylaminopropyl)dimethylindium (DADI)", "formula": "C7H18InN", "spin": "singlet", "starts_relaxed": {"by the learned potential": 24, "by DFT, until clearly higher": 1}, "in_PBE0-D3(BJ)": {"bonds_to_the_centre": [{"ligand": "Me", "count": 2, "distances_Å": {"In–C": 2.176}, "bond_order": 0.83, "relaxed_force_constant_N_per_m": 178, "ligand's_intrinsic_charge_e": -0.36}, {"ligand": "dmp", "count": 1, "binds": "by 2 of its 2 possible donor atoms", "distances_Å": {"In–C": 2.196, "In–N": 2.426}, "sum_of_those_bonds'_orders": 1.1, "ligand's_intrinsic_charge_e": -0.16}], "angles_degrees": {"C–In–C": [119, 120], "C–In–N": [81, 101]}, "centre's_charge_e": {"intrinsic": 0.88, "Bader": 1.26}, "dipole_moment_D": 3.26, "highest_filled_level_eV": -6.17, "orbital_gap_eV": 5.82, "zero_point_energy_kJ_per_mol": 626.5, "entropy_at_298_K_J_per_mol_K": 488, "strongest_harmonic_infrared_bands_[cm⁻¹,km/mol]": [[716, 55], [3003, 116], [3021, 89], [3042, 55], [3129, 73]], "atoms_Å": "In 0.000 0.000 0.000; C 1.605 -1.017 -1.061; H 1.815 -1.979 -0.589; H 2.527 -0.433 -1.053; H 1.329 -1.215 -2.099; C -2.015 -0.818 -0.120; H -2.750 -0.123 0.290; H -2.079 -1.745 0.453; H -2.291 -1.049 -1.151; C 0.456 1.481 1.556; C 0.700 2.809 0.846; C -0.303 3.053 -0.271; N -0.245 2.022 -1.318; C -1.458 2.028 -2.123; C 0.920 2.203 -2.176; H 1.318 1.201 2.162; H -0.399 1.567 2.233; H 1.715 2.839 0.436; H 0.638 3.665 1.530; H -0.168 4.046 -0.725; H -1.311 3.022 0.152; H -1.403 1.243 -2.878; H -2.323 1.834 -1.489; H -1.597 2.992 -2.632; H 0.873 3.164 -2.706; H 0.964 1.396 -2.907; H 1.834 2.171 -1.586"}}, {"species": "HF", "name": "hydrogen fluoride", "formula": "HF", "smiles": "F", "spin": "singlet"}, {"species": "InMeF(dmp)", "name": "(3-dimethylaminopropyl)fluoro(methyl)indium", "formula": "C6H15FInN", "spin": "singlet", "starts_relaxed": {"by the learned potential": 24, "by DFT, until clearly higher": 2}, "in_PBE0-D3(BJ)": {"bonds_to_the_centre": [{"ligand": "Me", "count": 1, "distances_Å": {"In–C": 2.144}, "bond_order": 0.85, "relaxed_force_constant_N_per_m": 196, "ligand's_intrinsic_charge_e": -0.32}, {"ligand": "F", "count": 1, "distances_Å": {"In–F": 2.012}, "bond_order": 0.53, "relaxed_force_constant_N_per_m": 234, "ligand's_intrinsic_charge_e": -0.67}, {"ligand": "dmp", "count": 1, "binds": "by 2 of its 2 possible donor atoms", "distances_Å": {"In–C": 2.165, "In–N": 2.379}, "sum_of_those_bonds'_orders": 1.12, "ligand's_intrinsic_charge_e": -0.1}], "angles_degrees": {"C–In–C": [143], "C–In–F": [106, 109], "C–In–N": [83, 108], "F–In–N": [90]}, "centre's_charge_e": {"intrinsic": 1.09, "Bader": 1.45}, "dipole_moment_D": 4.8, "highest_filled_level_eV": -6.79, "orbital_gap_eV": 6.35, "zero_point_energy_kJ_per_mol": 539.8, "entropy_at_298_K_J_per_mol_K": 471, "strongest_harmonic_infrared_bands_[cm⁻¹,km/mol]": [[506, 77], [1505, 36], [3004, 38], [3010, 113], [3036, 61]], "atoms_Å": "In 0.000 0.000 0.000; C -0.092 -0.688 2.028; H -0.236 0.170 2.687; H -0.940 -1.361 2.155; H 0.816 -1.216 2.318; F -1.467 1.340 -0.317; C 0.782 -0.479 -1.961; C 2.001 0.414 -2.184; C 1.830 1.797 -1.571; N 1.612 1.746 -0.116; C 1.058 3.006 0.371; C 2.836 1.414 0.602; H 1.029 -1.532 -2.093; H -0.012 -0.234 -2.670; H 2.897 -0.060 -1.773; H 2.208 0.554 -3.250; H 2.693 2.440 -1.790; H 0.944 2.270 -2.003; H 0.084 3.169 -0.087; H 1.730 3.845 0.147; H 0.922 2.949 1.452; H 3.610 2.175 0.439; H 2.625 1.351 1.670; H 3.223 0.450 0.273"}}, {"species": "CH4", "name": "methane", "formula": "CH4", "smiles": "C", "spin": "singlet"}], "run_times": ["search over shapes, conformers and spins, with the learned potential OrbMol-v2, 4 runs (2 to 27 atoms): 10 to 131 s each on 4 vCPUs (AMD EPYC).", "PBE0-D3(BJ) relaxations and vibrations, in the DFT code (27 atoms): 184 s on 16 vCPUs (AMD EPYC).", "single points in four functionals, with PBE0's charges and bond orders, in the DFT code, 2 runs (27 to 29 atoms): 122 to 161 s each on 16 vCPUs (AMD EPYC).", "PBE0-D3(BJ) relaxations and vibrations, in the DFT code, 2 runs (2 to 5 atoms): 4 to 7 s each on 4 vCPUs (AMD EPYC).", "single points in four functionals, with PBE0's charges and bond orders, in the DFT code, 2 runs (2 to 5 atoms): 9 to 14 s each on 4 vCPUs (AMD EPYC).", "PBE0-D3(BJ) relaxations and vibrations, in the DFT code (24 atoms): 340 s on 8 vCPUs (AMD EPYC).", "single points in four functionals, with PBE0's charges and bond orders, in the DFT code (24 atoms): 180 s on 8 vCPUs (AMD EPYC).", "PBE0 single points without and with spin–orbit coupling, in the DFT code, 3 runs (24 to 29 atoms): 22 s each on 8 vCPUs (AMD EPYC).", "CCSD(T) in a triple-zeta basis, and MP2 in a quadruple-zeta one, in the DFT code, 2 runs (24 to 27 atoms): 24 to 31 s each on one H200.", "PBE0 single points without and with spin–orbit coupling, in the DFT code, 2 runs (2 to 5 atoms): 3 s each on 4 vCPUs (AMD EPYC).", "CCSD(T) in a triple-zeta basis, and MP2 in a quadruple-zeta one, in the DFT code, 2 runs (2 to 5 atoms): 3 to 5 s each on 4 vCPUs (AMD EPYC).", "search for the saddle point, with the learned potential OrbMol-v2 (29 atoms): 685 s on 4 vCPUs (AMD EPYC).", "PBE0-D3(BJ) saddle search and vibrations, in the DFT code (29 atoms): 151 s on 16 vCPUs (AMD EPYC).", "CCSD(T) in a triple-zeta basis, and MP2 in a quadruple-zeta one, in the DFT code (29 atoms): 43 s on one H100."]}